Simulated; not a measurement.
{"formula": "Ni6SnGe", "space_group": "P4/mmm", "property": "Bader charges", "method": {"name": "r²SCAN, with Bader's analysis of the density", "program": "our DFT code", "known_error": "In our tests on over 100 crystals, our DFT code's and VASP's mean charges of an element differed by 0.01 e in the median, and by about 0.3 e at most, in perchlorates, where our DFT code's match a calculation with all the electrons."}, "notes": ["Sites are numbered by element in the order of the structure's list, and are given only where an element's atoms differ by 0.05 e or more.", "A Bader charge is not an oxidation state: in a salt it's usually smaller, and in an alloy it also counts how the atoms share the space.", "Our own script averages the atoms' charges, and gives any maximum of the density on a bond between two like atoms of a non-metal or metalloid to those atoms.", "Electrons between the atoms, as in an electride, count as an atom's unless the density has a maximum there.", "The values leave out spin–orbit coupling."], "caution": "The crystal's structure or ground state is in some doubt; see the notes after the results.", "structure": {"cell": {"a": 3.621, "c": 7.19}, "sites": [["Ni", "1a", 0, 0, 0], ["Ni", "1b", 0, 0, 0.5], ["Ni", "4i", 0, 0.5, 0.2636], ["Sn", "1c", 0.5, 0.5, 0], ["Ge", "1d", 0.5, 0.5, 0.5]], "relaxed_in": "r²SCAN", "starting_structure": "a calculated one from the Alexandria database"}, "values": {"mean_charges_e": {"Ni": -0.13, "Sn": 0.59, "Ge": 0.21}, "charges_of_unlike_sites_e": {"Ni1": -0.21, "Ni2": -0.06, "Ni3": -0.13}, "mean_basin_volumes_Å3": {"Ni": 11.2, "Sn": 14.6, "Ge": 12.5}}, "ground_state": {"method": "r²SCAN", "program": "our DFT code", "energy_above_hull_meV_per_atom": 9, "magnetic_order": "ferromagnetic", "kind_of_order_is_decided_in_this_method": false}, "notes_on_the_results": {"notes": ["The remaining notes are on the crystal's structure and ground state.", "The magnetic order is undecided, since the lowest states are too close to rank with confidence. DFT often gives a metal weak moments that the real one lacks, so this one's may not be real."]}, "run_times": {"this_property": ["Our DFT code, r²SCAN single point with Bader charges (8 atoms, 968 k-points, spin-polarised): 2.5 min on 4 vCPUs (AMD EPYC)."]}}